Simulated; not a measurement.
{"formula": "Cs2MnSiS4", "space_group": "Fddd", "property": "altermagnetism and spin splitting", "method": {"name": "r²SCAN+rVV10", "program": "dft", "known_error": "Its classing of a given order agreed with a second analysis for all 137 antiferromagnets in our tests, so it is as sure as the calculated order and structure."}, "notes": ["These values belong to the calculated collinear order, which may well not be the real one, and another order would have others.", "The remaining notes are on the crystal's structure and ground state.", "Without a U, the gap in r²SCAN+rVV10 of a compound with moments on an open d shell can be several times too narrow.", "r²SCAN+rVV10 can choose the wrong magnetic order, or give one to a crystal that really has none."], "structure": {"origin_choice": 2, "cell": {"a": 5.849, "b": 13.452, "c": 24.434}, "sites": [["Cs", "16g", 0.125, 0.125, 0.3009], ["Mn", "8a", 0.125, 0.125, 0.125], ["Si", "8b", 0.125, 0.125, 0.625], ["S", "32h", 0.0922, 0.2841, 0.8254]], "relaxed_in": "r²SCAN+rVV10", "starting_structure": "a calculated one from the Alexandria database"}, "values": {"is_altermagnet": false, "largest_spin_moment_within_a_sphere_μB": 4.1}, "ground_state": {"method": "r²SCAN+rVV10", "program": "dft", "energy_above_hull_meV_per_atom": 13, "magnetic_order": "antiferromagnetic"}, "notes_on_the_results": {"notes": ["In the calculated order, spins are opposed in all of the Mn–Mn pairs at 5.85 Å and in 1/4 at 7.12 Å. The real crystal's pattern can be another.", "It isn't an altermagnet, since a translation takes one spin's atoms to the other's, which makes the two spins' bands the same at every k-point. None of the orders that were searched is one."]}}